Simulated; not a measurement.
{"series": "Wet etching by water, with 3 further water molecules: MF₃–NH₂", "what_changes": "the element M", "about": "These values are gathered from the members' own records, and the series may have further members that aren't given here. A pair of members is compared in the methods that have both. The methods disagree on it if two put it in opposite orders, each by more than any stated margin, and it's otherwise too close to tell if one is within that margin. Signs are counted likewise. A percentage is null where the mean size is within the margin. Agreement between methods doesn't show that they're right.", "quantities": [{"quantity": "the free-energy barrier at 25 °C, in kJ/mol, as the largest rise from the separate reactants, their complex or an intermediate", "methods_and_checks": ["Each cluster is a free molecule, whose name gives the bond that breaks after a dash, or as atoms 1 and 2 of its SMILES, and one step's rate isn't a film's etch rate. The functionals' values are def2-TZVPD single points by PySCF 2.15.1, in SMD water unless another continuum is named, on B3LYP-D4's structures, which a learned potential proposed, and with B3LYP-D4's vibrations. Any CCSD(T) is Psi4 1.11's DLPNO, with MP2's correction to the basis limit and ωB97M-V's solvation. The separate reactants are the cluster alone, and the etchant with its waters, each at 1 mol/L but for water, which is pure. Every method's barrier is along the path whose top is the lowest found by ωB97M-V, though it may start from a minimum beside that path, and every method's highest free energy is on that same path, which needn't be the lowest by the other methods. These calculations missed their check against measurements. ωB97M-V's barriers are 13 kJ/mol (17%) off on average for molecules in water, and order 49 of 53 clearly different pairs rightly, but its differences are about as far off as the measured ones are large. Against films' etch rates it's 27 kJ/mol (30%) off for Si, Ge and their compounds, and 44 (54%) too low for metals' oxides. It orders only 24 of 35 clear pairs of films rightly, and wrongly makes nitride faster than silica in dilute HF, and Ge slower than Si in H₂O₂.", {"for": ["TiF₃–NH₂", "ZrF₃–NH₂", "HfF₃–NH₂"], "about": "A metal starts with at most four neighbours here, fewer than it has in many solids, and so may react far more easily than its film. Its levels include its uptake of water, which is taken to be fast, so they aren't like for like with a nonmetal's. It can take up only the case's own few waters, which it shares with any second metal, so it may still have too few."}], "members": [{"member": "SiF₃–NH₂", "note": "Associative.", "ωB97M-V": 36.2, "PBE0-D3(BJ)": 39.6, "r²SCAN-D4": 35.5, "LC-ωPBE-D3(BJ)": 44.5, "CCSD(T)": 35.9, "ωB97M-V in C-PCM": 34.7}, {"member": "GeF₃–NH₂", "note": "Associative.", "ωB97M-V": 79.6, "PBE0-D3(BJ)": 75.8, "r²SCAN-D4": 76.1, "LC-ωPBE-D3(BJ)": 80.6, "CCSD(T)": 79.2, "ωB97M-V in C-PCM": 84.7}, {"member": "TiF₃–NH₂", "note": "Hydrolysis.", "ωB97M-V": 50.3, "PBE0-D3(BJ)": 45.8, "r²SCAN-D4": 46.0, "LC-ωPBE-D3(BJ)": 49.7, "CCSD(T)": 51.7, "ωB97M-V in C-PCM": 48.8}, {"member": "ZrF₃–NH₂", "note": "Hydrolysis.", "ωB97M-V": 45.9, "PBE0-D3(BJ)": 53.2, "r²SCAN-D4": 46.4, "LC-ωPBE-D3(BJ)": 52.9, "CCSD(T)": 47.5, "ωB97M-V in C-PCM": 49.4}, {"member": "HfF₃–NH₂", "note": "Hydrolysis.", "ωB97M-V": 42.2, "PBE0-D3(BJ)": 49.9, "r²SCAN-D4": 44.0, "LC-ωPBE-D3(BJ)": 49.5, "CCSD(T)": 45.9, "ωB97M-V in C-PCM": 43.0}], "agreement": {"margin": 4.0, "all methods": {"on_each_member's_sign": {"agree": 5, "disagree": 0}, "on_each_pair's_order": {"agree": 7, "disagree": 2, "too_close_to_tell": 1}}, "PBE0-D3(BJ) against ωB97M-V": {"on_each_member's_sign": {"agree": 5, "disagree": 0}, "on_each_pair's_order": {"agree": 7, "disagree": 2, "too_close_to_tell": 1}, "mean_difference": 2.02, "mean_absolute_difference_as_percent_of_the_mean_size": 10.5, "mean_absolute_difference_in_changes_between_members_as_percent_of_their_mean_size": 37.4}, "r²SCAN-D4 against ωB97M-V": {"on_each_member's_sign": {"agree": 5, "disagree": 0}, "on_each_pair's_order": {"agree": 7, "disagree": 0, "too_close_to_tell": 3}, "mean_difference": -1.24, "mean_absolute_difference_as_percent_of_the_mean_size": 4.2, "mean_absolute_difference_in_changes_between_members_as_percent_of_their_mean_size": 17.1}, "LC-ωPBE-D3(BJ) against ωB97M-V": {"on_each_member's_sign": {"agree": 5, "disagree": 0}, "on_each_pair's_order": {"agree": 7, "disagree": 0, "too_close_to_tell": 3}, "mean_difference": 4.6, "mean_absolute_difference_as_percent_of_the_mean_size": 9.5, "mean_absolute_difference_in_changes_between_members_as_percent_of_their_mean_size": 25.4}, "CCSD(T) against ωB97M-V": {"on_each_member's_sign": {"agree": 5, "disagree": 0}, "on_each_pair's_order": {"agree": 9, "disagree": 0, "too_close_to_tell": 1}, "mean_difference": 1.2, "mean_absolute_difference_as_percent_of_the_mean_size": 2.9, "mean_absolute_difference_in_changes_between_members_as_percent_of_their_mean_size": 10.6}, "ωB97M-V in C-PCM against ωB97M-V": {"on_each_member's_sign": {"agree": 5, "disagree": 0}, "on_each_pair's_order": {"agree": 8, "disagree": 0, "too_close_to_tell": 2}, "mean_difference": 1.28, "mean_absolute_difference_as_percent_of_the_mean_size": 4.9, "mean_absolute_difference_in_changes_between_members_as_percent_of_their_mean_size": 19.2}}}, {"quantity": "the path's highest free energy above the separate reactants at 25 °C, in kJ/mol", "methods_and_checks": ["Each cluster is a free molecule, whose name gives the bond that breaks after a dash, or as atoms 1 and 2 of its SMILES, and one step's rate isn't a film's etch rate. The functionals' values are def2-TZVPD single points by PySCF 2.15.1, in SMD water unless another continuum is named, on B3LYP-D4's structures, which a learned potential proposed, and with B3LYP-D4's vibrations. Any CCSD(T) is Psi4 1.11's DLPNO, with MP2's correction to the basis limit and ωB97M-V's solvation. The separate reactants are the cluster alone, and the etchant with its waters, each at 1 mol/L but for water, which is pure. Every method's barrier is along the path whose top is the lowest found by ωB97M-V, though it may start from a minimum beside that path, and every method's highest free energy is on that same path, which needn't be the lowest by the other methods. These calculations missed their check against measurements. ωB97M-V's barriers are 13 kJ/mol (17%) off on average for molecules in water, and order 49 of 53 clearly different pairs rightly, but its differences are about as far off as the measured ones are large. Against films' etch rates it's 27 kJ/mol (30%) off for Si, Ge and their compounds, and 44 (54%) too low for metals' oxides. It orders only 24 of 35 clear pairs of films rightly, and wrongly makes nitride faster than silica in dilute HF, and Ge slower than Si in H₂O₂.", {"for": ["TiF₃–NH₂", "ZrF₃–NH₂", "HfF₃–NH₂"], "about": "A metal starts with at most four neighbours here, fewer than it has in many solids, and so may react far more easily than its film. Its levels include its uptake of water, which is taken to be fast, so they aren't like for like with a nonmetal's. It can take up only the case's own few waters, which it shares with any second metal, so it may still have too few."}], "members": [{"member": "SiF₃–NH₂", "ωB97M-V": 21.4, "PBE0-D3(BJ)": 22.1, "r²SCAN-D4": 19.0, "LC-ωPBE-D3(BJ)": 22.5, "CCSD(T)": 26.9, "ωB97M-V in C-PCM": 29.2}, {"member": "GeF₃–NH₂", "ωB97M-V": 28.1, "PBE0-D3(BJ)": 25.4, "r²SCAN-D4": 25.3, "LC-ωPBE-D3(BJ)": 28.9, "CCSD(T)": 29.7, "ωB97M-V in C-PCM": 30.9}, {"member": "TiF₃–NH₂", "ωB97M-V": -55.9, "PBE0-D3(BJ)": -50.2, "r²SCAN-D4": -64.9, "LC-ωPBE-D3(BJ)": -52.9, "CCSD(T)": -57.2, "ωB97M-V in C-PCM": -63.5}, {"member": "ZrF₃–NH₂", "ωB97M-V": -103.2, "PBE0-D3(BJ)": -81.2, "r²SCAN-D4": -101.6, "LC-ωPBE-D3(BJ)": -96.3, "CCSD(T)": -102.2, "ωB97M-V in C-PCM": -127.5}, {"member": "HfF₃–NH₂", "ωB97M-V": -115.3, "PBE0-D3(BJ)": -92.2, "r²SCAN-D4": -112.0, "LC-ωPBE-D3(BJ)": -107.9, "CCSD(T)": -110.4, "ωB97M-V in C-PCM": -144.7}], "agreement": {"margin": 4.0, "all methods": {"on_each_member's_sign": {"agree": 5, "disagree": 0}, "on_each_pair's_order": {"agree": 9, "disagree": 0, "too_close_to_tell": 1}}, "PBE0-D3(BJ) against ωB97M-V": {"on_each_member's_sign": {"agree": 5, "disagree": 0}, "on_each_pair's_order": {"agree": 9, "disagree": 0, "too_close_to_tell": 1}, "mean_difference": 9.76, "mean_absolute_difference_as_percent_of_the_mean_size": 16.7, "mean_absolute_difference_in_changes_between_members_as_percent_of_their_mean_size": 17.7}, "r²SCAN-D4 against ωB97M-V": {"on_each_member's_sign": {"agree": 5, "disagree": 0}, "on_each_pair's_order": {"agree": 10, "disagree": 0}, "mean_difference": -1.86, "mean_absolute_difference_as_percent_of_the_mean_size": 5.9, "mean_absolute_difference_in_changes_between_members_as_percent_of_their_mean_size": 7.0}, "LC-ωPBE-D3(BJ) against ωB97M-V": {"on_each_member's_sign": {"agree": 5, "disagree": 0}, "on_each_pair's_order": {"agree": 10, "disagree": 0}, "mean_difference": 3.84, "mean_absolute_difference_as_percent_of_the_mean_size": 5.9, "mean_absolute_difference_in_changes_between_members_as_percent_of_their_mean_size": 4.6}, "CCSD(T) against ωB97M-V": {"on_each_member's_sign": {"agree": 5, "disagree": 0}, "on_each_pair's_order": {"agree": 9, "disagree": 0, "too_close_to_tell": 1}, "mean_difference": 2.34, "mean_absolute_difference_as_percent_of_the_mean_size": 4.4, "mean_absolute_difference_in_changes_between_members_as_percent_of_their_mean_size": 4.3}, "ωB97M-V in C-PCM against ωB97M-V": {"on_each_member's_sign": {"agree": 5, "disagree": 0}, "on_each_pair's_order": {"agree": 9, "disagree": 0, "too_close_to_tell": 1}, "mean_difference": -10.1, "mean_absolute_difference_as_percent_of_the_mean_size": 22.2, "mean_absolute_difference_in_changes_between_members_as_percent_of_their_mean_size": 24.7}}}, {"quantity": "the free energy of the whole reaction with the neutral reagent, between separate molecules with no explicit water at 25 °C, in kJ/mol", "methods_and_checks": ["Each cluster is a free molecule, whose name gives the bond that breaks after a dash, or as atoms 1 and 2 of its SMILES, and one step's rate isn't a film's etch rate. The functionals' values are def2-TZVPD single points by PySCF 2.15.1, in SMD water unless another continuum is named, on B3LYP-D4's structures, which a learned potential proposed, and with B3LYP-D4's vibrations. Any CCSD(T) is Psi4 1.11's DLPNO, with MP2's correction to the basis limit and ωB97M-V's solvation. The separate reactants are the cluster alone, and the etchant with its waters, each at 1 mol/L but for water, which is pure.", "Against eight measured equilibria, ωB97M-V's net reactions are 28 kJ/mol (109%) too favourable for the four in which HF replaces a borate's OH, and 6 (47%) off on average for the rest."], "members": [{"member": "SiF₃–NH₂", "ωB97M-V": -31.1, "PBE0-D3(BJ)": -29.2, "r²SCAN-D4": -34.6, "LC-ωPBE-D3(BJ)": -27.1, "CCSD(T)": -33.2, "ωB97M-V in C-PCM": -37.5}, {"member": "GeF₃–NH₂", "ωB97M-V": -2.9, "PBE0-D3(BJ)": -1.3, "r²SCAN-D4": -6.4, "LC-ωPBE-D3(BJ)": -0.7, "CCSD(T)": -2.2, "ωB97M-V in C-PCM": -6.5}, {"member": "TiF₃–NH₂", "ωB97M-V": -52.6, "PBE0-D3(BJ)": -50.9, "r²SCAN-D4": -56.4, "LC-ωPBE-D3(BJ)": -54.0, "CCSD(T)": -49.8, "ωB97M-V in C-PCM": -54.3}, {"member": "ZrF₃–NH₂", "ωB97M-V": -72.9, "PBE0-D3(BJ)": -69.6, "r²SCAN-D4": -74.2, "LC-ωPBE-D3(BJ)": -74.1, "CCSD(T)": -72.3, "ωB97M-V in C-PCM": -71.2}, {"member": "HfF₃–NH₂", "ωB97M-V": -72.1, "PBE0-D3(BJ)": -69.2, "r²SCAN-D4": -73.9, "LC-ωPBE-D3(BJ)": -72.7, "CCSD(T)": -73.7, "ωB97M-V in C-PCM": -69.7}], "agreement": {"margin": 4.0, "all methods": {"on_each_member's_sign": {"agree": 4, "disagree": 0, "too_close_to_tell": 1}, "on_each_pair's_order": {"agree": 9, "disagree": 0, "too_close_to_tell": 1}}, "PBE0-D3(BJ) against ωB97M-V": {"on_each_member's_sign": {"agree": 4, "disagree": 0, "too_close_to_tell": 1}, "on_each_pair's_order": {"agree": 9, "disagree": 0, "too_close_to_tell": 1}, "mean_difference": 2.28, "mean_absolute_difference_as_percent_of_the_mean_size": 4.9, "mean_absolute_difference_in_changes_between_members_as_percent_of_their_mean_size": 2.5}, "r²SCAN-D4 against ωB97M-V": {"on_each_member's_sign": {"agree": 4, "disagree": 0, "too_close_to_tell": 1}, "on_each_pair's_order": {"agree": 9, "disagree": 0, "too_close_to_tell": 1}, "mean_difference": -2.78, "mean_absolute_difference_as_percent_of_the_mean_size": 6.0, "mean_absolute_difference_in_changes_between_members_as_percent_of_their_mean_size": 3.7}, "LC-ωPBE-D3(BJ) against ωB97M-V": {"on_each_member's_sign": {"agree": 4, "disagree": 0, "too_close_to_tell": 1}, "on_each_pair's_order": {"agree": 9, "disagree": 0, "too_close_to_tell": 1}, "mean_difference": 0.6, "mean_absolute_difference_as_percent_of_the_mean_size": 4.1, "mean_absolute_difference_in_changes_between_members_as_percent_of_their_mean_size": 7.8}, "CCSD(T) against ωB97M-V": {"on_each_member's_sign": {"agree": 4, "disagree": 0, "too_close_to_tell": 1}, "on_each_pair's_order": {"agree": 9, "disagree": 0, "too_close_to_tell": 1}, "mean_difference": 0.08, "mean_absolute_difference_as_percent_of_the_mean_size": 3.4, "mean_absolute_difference_in_changes_between_members_as_percent_of_their_mean_size": 6.7}, "ωB97M-V in C-PCM against ωB97M-V": {"on_each_member's_sign": {"agree": 4, "disagree": 0, "too_close_to_tell": 1}, "on_each_pair's_order": {"agree": 9, "disagree": 0, "too_close_to_tell": 1}, "mean_difference": -1.52, "mean_absolute_difference_as_percent_of_the_mean_size": 6.8, "mean_absolute_difference_in_changes_between_members_as_percent_of_their_mean_size": 12.7}}}]}